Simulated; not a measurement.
{"formula": "Cu6AmO8Cl", "space_group": "Fm-3m", "property": "band gap", "method": {"name": "HSE06, without phonons or spin–orbit coupling", "program": "our DFT code", "known_error": "We have no test on such magnets, and in our tests on four magnetic dioxides of actinides HSE06 missed the measured gap by 0.3 eV on average."}, "notes": ["The least direct gap is taken within one spin.", "With americium this gap may depend on the code: in our one test, of its diiodide, VASP's was 0.4 eV narrower than our DFT code's.", "HSE06 with spin–orbit coupling isn't set up here for magnets.", "Spin–orbit coupling, which is left out, splits a partly filled f shell, and may change this gap markedly.", "The remaining notes are on the crystal's structure and ground state.", "Nearly all the compounds of Am from which the hull is built are copies of like elements' compounds, so a missing competing phase is likelier than usual.", "A partly filled 5f shell has several states in r²SCAN, and a calculation can end in one that is up to 0.1 eV per atom above the lowest, with another gap and another ranking of the magnetic orders. In our tests against measurement, r²SCAN bound trivalent americium too weakly, by about 0.8 eV for each Am atom, and tetravalent by 0.4. So it can make americium divalent where it really isn't.", "The ground state's moments on americium are the spins alone, without the orbital moments that spin–orbit coupling brings. In trivalent americium, the usual kind, the orbital moment cancels the spin, so americium may really have no moment.", "r²SCAN puts the filled 5f levels of americium too high and the empty ones too low, which can close a gap, and then makes its magnetic order unreliable.", "Without a U, r²SCAN can turn an insulating oxide or halide with moments into a metal.", "r²SCAN can give a metal moments that are too large, or that the real one lacks, and can choose the wrong order."], "caution": "The crystal's structure or ground state is in some doubt; see the notes after the results.", "values": {"band_gap_eV": 0.3, "gap_type": "indirect", "valence_top_at": "L", "conduction_bottom_at": "X", "least_direct_gap_eV": 0.42, "least_direct_gap_at": "X", "band_gap_with_spin_orbit_eV": null}, "structure": {"cell": {"a": 9.247}, "sites": [["Cu", "24d", 0, 0.25, 0.25], ["Am", "4a", 0, 0, 0], ["Cl", "4b", 0.5, 0.5, 0.5], ["O", "32f", 0.1441, 0.1441, 0.1441]], "relaxed_in": "r²SCAN", "starting_structure": "a guess, made by putting other elements into another crystal's structure, with its cell estimated from like compounds, by learned potentials and a fit to DFT's volumes"}, "ground_state": {"method": "r²SCAN", "program": "our DFT code", "energy_above_hull_meV_per_atom": 0, "band_gap_eV": 0.0, "band_gap_with_spin_orbit_eV": 0.0, "magnetic_order": "ferrimagnetic"}, "notes_on_the_results": {"notes": ["Both edges belong to the majority spin.", "The remaining notes are on the crystal's structure and ground state.", "In its magnetic order, a distortion strains the crystal by up to 1.8% and shifts atoms by up to 0.06 Å, which is averaged out in the structure that is given."]}, "run_times": {"this_property": ["Our DFT code, HSE06 single point with band energies, 3 runs (16 atoms, 75 k-points, spin-polarised): from 11 min to 13 min (both of those: bands at 12 k-points) on 16 vCPUs (Intel Xeon), summing to 35 min.", "Our DFT code, PBEsol+U single point, 2 runs (16 atoms, 16 k-points, spin-polarised): 18 to 25 s each on 4 vCPUs (Intel Xeon).", "Our DFT code, PBEsol+U search for the lowest filling of the orbitals (16 atoms, 16 k-points, spin-polarised, light settings): 96 s on 4 vCPUs (Intel Xeon).", "Together these used 9.5 vCPU-hours."]}}